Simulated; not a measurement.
{"formula": "Na3Tl3HgCl8", "space_group": "R-3m", "property": "spin–orbit splittings at the band edges", "method": {"name": "r²SCAN with spin–orbit coupling", "program": "dft", "known_error": "In our tests on 11 semiconductors with no atom heavier than tellurium, r²SCAN's split-off energies were typically 5% under the measured ones (in Carrier and Wei, arXiv:cond-mat/0403409), while its gaps are usually too narrow, and its spin splittings have had only one test against measurement (Sakano et al., arXiv:1205.3005)."}, "notes": ["The bands, and so the gap, were made self-consistent with spin–orbit coupling, with no atom moved.", "The crystal has an inversion, which with time reversal keeps every level twofold, so no band's spins are split.", "Coordinates of k are in the reciprocal axes of the conventional cell.", "The remaining notes are on the crystal's structure and ground state.", "Without spin–orbit coupling, the gap in r²SCAN+rVV10 of a halide of Tl or Pb is typically about 10% too narrow."], "values": {"r²SCAN_gap_without_the_coupling_eV": 2.85, "r²SCAN_gap_with_the_coupling_eV": 2.85, "valence_top_at": "zone-boundary point k = (0, 0, 1.5)", "conduction_bottom_at": "Γ", "valence_spin_splitting_meV": 0, "valence_spin_splitting_coefficient_α_eV_Å": 0, "conduction_spin_splitting_meV": 0, "conduction_spin_splitting_coefficient_α_eV_Å": 0}, "structure": {"cell": {"a": 8.053, "c": 22.14}, "sites": [["Na", "9d", 0.5, 0, 0.5], ["Tl", "9e", 0.5, 0, 0], ["Hg", "3b", 0, 0, 0.5], ["Cl", "6c", 0, 0, 0.2361], ["Cl", "18h", 0.1612, 0.8388, 0.5677]], "relaxed_in": "r²SCAN+rVV10", "starting_structure": "a calculated one from the Alexandria database"}, "ground_state": {"method": "r²SCAN+rVV10", "program": "dft", "energy_above_hull_meV_per_atom": 43, "magnetic_order": "none"}, "notes_on_the_results": {"notes": ["Without the coupling, neither edge is a threefold level that lies clear of the other bands, so no split-off energy is given."]}, "run_times": {"this_property": ["r²SCAN single point, 2 runs (15 atoms): 12 s (25 k-points) and 15 s (100 k-points) on 4 vCPUs (Intel Xeon).", "r²SCAN single point with band energies (15 atoms, 25 k-points, bands at 35 k-points): 9 s on 16 vCPUs (Intel Xeon).", "r²SCAN single point with band energies (15 atoms, 25 k-points, bands at 24 k-points): 16 s on 4 vCPUs (Intel Xeon).", "r²SCAN+SOC single point with band energies (15 atoms, 25 k-points, with a search for the band edges over many further k-points): 16 s on 16 vCPUs (Intel Xeon).", "Together these used 9.5 vCPU-minutes."]}}